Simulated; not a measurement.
{"formula": "K2IrF6", "space_group": "P-3m1", "property": "surface energy and band edges", "of": {"face": "(1 0 -1 0)", "termination": "KF, with 2 F at 0.83 Å beneath it as cut"}, "method": {"name": "r²SCAN on a slab, with HSE06 for the band edges that are marked so", "program": "dft", "known_error": "Magnets with a gap are untested, and on ten faces of other crystals ionisation energies were on average 0.8 eV too low in r²SCAN and 0.4 eV off in HSE06, and up to 1.7 and 1.1 too low."}, "notes": ["The slab was started in the crystal's magnetic order, and no other was tried at the face.", "The moments are sizes, for each element's outermost atoms, however deep those lie. Each is within a sphere whose radius is about 0.4 of its atom's shortest bond, so a change in that bond at the face changes the value by that alone.", "The cut breaks 30.3 K–F (2.79 to 2.91 Å) bonds per nm², for the two new faces together.", "The slab's atoms weren't shaken in DFT, so any distortion that orders the orbitals at the face may have been missed. In our tests with a U on six faces whose ions have a choice of orbitals, shaking lowered two surface energies, by 12 and 23%.", "The slab is bare and stoichiometric. A learned potential (PET-OMat) chose its cut and starting positions, from which r²SCAN relaxed it, with its middle held. A reconstruction may have been missed.", "The remaining notes are on the crystal's structure and ground state.", "With spin–orbit coupling a gap in r²SCAN is usually too narrow, so it needn't be nearer the real one than the gap without.", "The magnetic orders were compared without spin–orbit coupling, which is strong on Ir, and can change which is lowest.", "r²SCAN can choose the wrong magnetic order, or give one to a crystal that really has none."], "caution": "The crystal's structure or ground state is in some doubt; see the notes after the results.", "values": {"surface_energy_J_per_m2": 0.24, "ionisation_energy_eV": 5.09, "electron_affinity_eV": 4.54, "ionisation_energy_hse06_eV": 6.26, "electron_affinity_hse06_eV": 4.12, "gap_at_face_eV": 0.55, "tensile_surface_stress_averaged_over_directions_N_per_m": 0.0, "outer_atoms_move_out_from_slab_middle_A": {"F": -0.03, "K": -0.26}, "moment_within_spheres_of_topmost_atoms_μB": {"Ir": 0.5}, "their_moment_within_spheres_in_the_crystal_μB": {"Ir": 0.52}}, "structure": {"cell": {"a": 5.766, "c": 4.583}, "sites": [["K", "2d", "1/3", "2/3", 0.2863], ["Ir", "1a", 0, 0, 0], ["F", "6i", 0.1637, 0.8363, 0.7693]], "relaxed_in": "r²SCAN", "starting_structure": "a measured one from the Crystallography Open Database", "slab": {"atoms": 90, "thickness_A": 25.0, "surface_cell": {"a": 7.37, "b": 7.37, "gamma": 77.0}}}, "ground_state": {"method": "r²SCAN", "program": "dft", "energy_above_hull_meV_per_atom": 0, "magnetic_order": "antiferromagnetic"}, "notes_on_the_results": {"notes": ["The values leave out spin–orbit coupling, which takes the crystal's gap from 0.55 to 0.41 eV, and can move both band edges.", "The remaining notes are on the crystal's structure and ground state.", "Learned potentials relaxed some other structures of this formula and put them higher, and DFT didn't calculate them, so one may still be lower.", "Without a U, the gap in r²SCAN of a compound with moments on an open d shell can be several times too narrow.", "Spin–orbit coupling takes the ground state's largest spin moment from 0.52 to 0.26 μB."]}, "run_times": {"this_property": ["The learned potential PET-OMat, first guess at the structure, which DFT may not use (18 atoms): 9 s on 4 vCPUs (Intel Xeon).", "The learned potential PET-OMat, screening and relaxations of candidate slabs, 4 runs: from 2.1 min (at most 96 atoms, 1 face) to 7.2 min (at most 96 atoms, 10 faces) on 16 vCPUs (AMD EPYC), summing to 17 min.", "r²SCAN relaxation in a fixed cell, 6 runs (spin-polarised, cell with vacuum): from 51 s (54 atoms, 12 k-points, 5 steps) to 3.9 min (90 atoms, 9 k-points, 7 steps) on 16 vCPUs (AMD EPYC), summing to 12 min.", "r²SCAN single point, 12 runs (spin-polarised): from 12 s (18 atoms, 5×5×5 k-mesh) to 3.7 min (90 atoms, 16 k-points, cell with vacuum) on 16 vCPUs (AMD EPYC), summing to 12 min.", "r²SCAN single point with band energies, 4 runs (spin-polarised): from 8 s (18 atoms, 75 k-points, bands at 1 k-point) to 5.8 min (90 atoms, 16 k-points, bands at 20 k-points, cell with vacuum) on 16 vCPUs (AMD EPYC), summing to 11 min.", "r²SCAN single point with band energies (18 atoms, 36 k-points, bands at 1 k-point, spin-polarised): 15 s on 4 vCPUs (AMD EPYC).", "HSE06 single point with band energies (18 atoms, 36 k-points, bands at 1 k-point, spin-polarised): 34 s on 16 vCPUs (AMD EPYC).", "HSE06 single point, 3 runs (spin-polarised, cell with vacuum): from 3.5 min (36 atoms, 9 k-points) to 6.2 min (54 atoms, 9 k-points) on 16 vCPUs (AMD EPYC), summing to 13 min.", "Together these used 18 vCPU-hours.", "These runs were for 3 cuts of its faces together."]}}